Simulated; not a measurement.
{"formula": "C15H13F", "space_group": "Cc", "property": "spin–orbit splittings at the band edges", "method": {"name": "r²SCAN with spin–orbit coupling", "program": "dft", "known_error": "In our tests on 11 semiconductors with no atom heavier than tellurium, r²SCAN's split-off energies were typically 5% under the measured ones (in Carrier and Wei, arXiv:cond-mat/0403409), while its gaps are usually too narrow, and its spin splittings have had only one test against measurement (Sakano et al., arXiv:1205.3005)."}, "notes": ["The bands, and so the gap, were made self-consistent with spin–orbit coupling, with no atom moved.", "Coordinates of k are in the reciprocal axes of the conventional cell.", "The remaining notes are on the crystal's structure and ground state.", "In a crystal of molecules, the gap in r²SCAN+rVV10 was typically 35 to 45% narrower than by G₀W₀ in our tests."], "values": {"r²SCAN_gap_without_the_coupling_eV": 3.46, "r²SCAN_gap_with_the_coupling_eV": 3.46, "valence_top_at": "near k = (0.25, 0.92, −0.42)", "conduction_bottom_at": "Γ", "valence_spin_splitting_meV": 0, "conduction_spin_splitting_meV": 0, "conduction_spin_splitting_coefficient_α_eV_Å": "under 0.05"}, "structure": {"cell": {"a": 7.68, "b": 17.236, "c": 8.01, "beta": 92.86}, "sites": [["C", "4a", 0, 0.0322, 0], ["C", "4a", 0.0069, 0.2703, 0.5576], ["C", "4a", 0.0523, 0.0901, 0.1128], ["C", "4a", 0.1819, 0.2661, 0.5575], ["C", "4a", 0.2371, 0.1378, 0.7001], ["C", "4a", 0.2416, 0.3942, 0.4235], ["C", "4a", 0.2718, 0.1904, 0.5732], ["C", "4a", 0.291, 0.3361, 0.5386], ["C", "4a", 0.3241, 0.0671, 0.7116], ["C", "4a", 0.3456, 0.4591, 0.4036], ["C", "4a", 0.3718, 0.291, 0.0524], ["C", "4a", 0.3987, 0.1708, 0.4608], ["C", "4a", 0.4499, 0.3443, 0.6307], ["C", "4a", 0.4456, 0.0472, 0.596], ["C", "4a", 0.4832, 0.0997, 0.4706], ["H", "4a", 0.0118, 0.5084, 0.1038], ["H", "4a", 0.0791, 0.4145, 0.8805], ["H", "4a", 0.0804, 0.0188, 0.4859], ["H", "4a", 0.1743, 0.0848, 0.1859], ["H", "4a", 0.1223, 0.3877, 0.3472], ["H", "4a", 0.1433, 0.1525, 0.792], ["H", "4a", 0.2793, 0.2795, 0.9469], ["H", "4a", 0.2969, 0.2904, 0.1651], ["H", "4a", 0.2977, 0.028, 0.813], ["H", "4a", 0.3077, 0.5024, 0.3105], ["H", "4a", 0.4306, 0.212, 0.3648], ["H", "4a", 0.4273, 0.3485, 0.0385], ["H", "4a", 0.4933, 0.2989, 0.717], ["F", "4a", 0.4316, 0.1583, 0.058]], "relaxed_in": "r²SCAN+rVV10", "starting_structure": "a measured one from the Crystallography Open Database"}, "ground_state": {"method": "r²SCAN+rVV10", "program": "dft", "energy_above_hull_meV_per_atom": 170, "magnetic_order": "none"}, "notes_on_the_results": {"notes": ["Without the coupling, neither edge is a threefold level that lies clear of the other bands, so no split-off energy is given.", "Spins at the valence edge: the band's two branches lie within 1 meV of each other. The edge is a valley away from the k-points at which time reversal makes them meet, so it has no linear coefficient.", "Spins at the conduction edge: the band's two branches lie within 1 meV of each other. Near Γ they have no splitting that is linear in k, or one with a coefficient under 0.05 eV Å.", "The remaining notes are on the crystal's structure and ground state.", "Its volume ends 6% smaller than in the measured structure from which it began. The calculation leaves out thermal and zero-point expansion."]}, "run_times": {"this_property": ["r²SCAN single point, 2 runs (58 atoms): 8 s (3×3×3 k-mesh) and 33 s (90 k-points) on 16 vCPUs.", "r²SCAN single point with band energies, 2 runs (58 atoms, 3×3×3 k-mesh): 14 s (bands at 24 k-points) and 32 s (bands at 65 k-points) on 16 vCPUs (AMD EPYC).", "r²SCAN+SOC single point with band energies (58 atoms, 3×3×3 k-mesh, with a search for the band edges over many further k-points): 90 s on 16 vCPUs (AMD EPYC).", "Together these used 47 vCPU-minutes."]}}